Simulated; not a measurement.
{"series": "Capture at the levels of Mn_La in hexagonal La₂O₃", "what_changes": "the charge", "about": "These values are gathered from the members' own records, and the series may have further members that aren't given here. A pair of members is compared in the methods that have both. The methods disagree on it if two put it in opposite orders, each by more than any stated margin, and it's otherwise too close to tell if one is within that margin. Signs are counted likewise. A percentage is null where the mean size is within the margin. Agreement between methods doesn't show that they're right.", "quantities": [{"quantity": "the level above the valence band, in eV", "methods_and_checks": ["DFT, in supercells of 120 to 224 sites, with the screened hybrid HSE06, r²SCAN with 1/ε∞ of exact exchange (DD-r²SCAN), the middle-range hybrid HISS and plain r²SCAN. Each has its own band edges and its own curves, along the line between the two charges' minima. A small v is a vacancy. HSE06's levels passed their lab check, missing 55 measured ones, mostly in Si, Ge and GaN, by 0.13 eV on average (10% of the gap), while HISS's and r²SCAN's failed it. HSE06's differences within a host missed by 0.14 eV, nearly their own mean size, its only three in oxides were about 0.4 eV too shallow, and no gate oxide or silicon nitride was checked."], "members": [{"member": "(+4/+3)", "note": "Its own record has further notes. It's outside the gap in r²SCAN.", "HSE06": 0.39, "DD-r²SCAN": 0.93, "HISS": 0.94, "r²SCAN": -0.25}, {"member": "(+3/+2)", "note": "Its own record has further notes. It's outside the gap in r²SCAN.", "HSE06": 0.49, "DD-r²SCAN": 1.03, "r²SCAN": -0.09}, {"member": "(+2/+1)", "note": "+1 is never the stable charge. Its own record has further notes.", "HSE06": 1.54, "DD-r²SCAN": 1.73, "HISS": 1.64, "r²SCAN": 1.26}, {"member": "(0/-1)", "note": "Its own record has further notes.", "HSE06": 2.3, "DD-r²SCAN": 2.6, "HISS": 2.57, "r²SCAN": 1.93}]}, {"quantity": "the mean of the two charges' relaxation energies, in eV", "methods_and_checks": ["DFT, in supercells of 120 to 224 sites, with the screened hybrid HSE06, r²SCAN with 1/ε∞ of exact exchange (DD-r²SCAN), the middle-range hybrid HISS and plain r²SCAN. Each has its own band edges and its own curves, along the line between the two charges' minima. A small v is a vacancy. These missed their lab check: 20 in HSE06, mostly in GaN, were too large by 0.17 eV on average (53% of their mean), as an offset and not a factor, though changes within a host were good to 28%."], "members": [{"member": "(+4/+3)", "note": "Its own record has further notes."}, {"member": "(+3/+2)", "note": "Its own record has further notes. HSE06's and r²SCAN's rest on an extended curve.", "HSE06": 1.07, "DD-r²SCAN": 1.14, "HISS": 1.2, "r²SCAN": 0.56}, {"member": "(+2/+1)", "note": "+1 is never the stable charge. Its own record has further notes.", "HSE06": 1.5, "DD-r²SCAN": 1.52, "HISS": 1.6, "r²SCAN": 1.29}, {"member": "(0/-1)", "note": "Its own record has further notes. r²SCAN's rests on an extended curve.", "HSE06": 2.19, "DD-r²SCAN": 2.23, "HISS": 2.38, "r²SCAN": 1.9}], "agreement": {"margin": 0.03, "all methods": {"on_each_member's_sign": {"agree": 3, "disagree": 0}, "on_each_pair's_order": {"agree": 3, "disagree": 0}}, "DD-r²SCAN against HSE06": {"on_each_member's_sign": {"agree": 3, "disagree": 0}, "on_each_pair's_order": {"agree": 3, "disagree": 0}, "mean_difference": 0.0433, "mean_absolute_difference_as_percent_of_the_mean_size": 2.7, "mean_absolute_difference_in_changes_between_members_as_percent_of_their_mean_size": 4.5}, "HISS against HSE06": {"on_each_member's_sign": {"agree": 3, "disagree": 0}, "on_each_pair's_order": {"agree": 3, "disagree": 0}, "mean_difference": 0.14, "mean_absolute_difference_as_percent_of_the_mean_size": 8.8, "mean_absolute_difference_in_changes_between_members_as_percent_of_their_mean_size": 8.0}, "r²SCAN against HSE06": {"on_each_member's_sign": {"agree": 3, "disagree": 0}, "on_each_pair's_order": {"agree": 3, "disagree": 0}, "mean_difference": -0.337, "mean_absolute_difference_as_percent_of_the_mean_size": 21.2, "mean_absolute_difference_in_changes_between_members_as_percent_of_their_mean_size": 26.8}}}, {"quantity": "the classical barrier to capturing an electron, in eV, where the level is in the gap and the curves give one under 2.5", "methods_and_checks": ["DFT, in supercells of 120 to 224 sites, with the screened hybrid HSE06, r²SCAN with 1/ε∞ of exact exchange (DD-r²SCAN), the middle-range hybrid HISS and plain r²SCAN. Each has its own band edges and its own curves, along the line between the two charges' minima. A small v is a vacancy. These missed their lab check: half of 16 in HSE06 were 0.12 to 2.3 eV where the measured activation energy is under 0.09, so a high one doesn't show that the real capture is slow."], "members": [{"member": "(+4/+3)", "note": "Its own record has further notes."}, {"member": "(+3/+2)", "note": "Its own record has further notes. HSE06's is over 2.5."}, {"member": "(+2/+1)", "note": "+1 is never the stable charge. Its own record has further notes. HSE06's, DD-r²SCAN's, HISS's and r²SCAN's rest on an extended curve."}, {"member": "(0/-1)", "note": "Its own record has further notes. HSE06's and r²SCAN's rest on an extended curve.", "HSE06": 0.06, "HISS": 0.09, "r²SCAN": 0.0}]}, {"quantity": "the classical barrier to capturing a hole, in eV, where the level is in the gap and the curves give one under 2.5", "methods_and_checks": ["DFT, in supercells of 120 to 224 sites, with the screened hybrid HSE06, r²SCAN with 1/ε∞ of exact exchange (DD-r²SCAN), the middle-range hybrid HISS and plain r²SCAN. Each has its own band edges and its own curves, along the line between the two charges' minima. A small v is a vacancy. These missed their lab check: half of 16 in HSE06 were 0.12 to 2.3 eV where the measured activation energy is under 0.09, so a high one doesn't show that the real capture is slow."], "members": [{"member": "(+4/+3)", "note": "Its own record has further notes."}, {"member": "(+3/+2)", "note": "Its own record has further notes. HSE06's rests on an extended curve.", "HSE06": 0.07, "DD-r²SCAN": 0.0, "HISS": 0.0}, {"member": "(+2/+1)", "note": "+1 is never the stable charge. Its own record has further notes. HSE06's, DD-r²SCAN's and HISS's rest on an extended curve.", "HSE06": 0.0, "DD-r²SCAN": 0.02, "HISS": 0.0, "r²SCAN": 0.0}, {"member": "(0/-1)", "note": "Its own record has further notes. HSE06's and r²SCAN's rest on an extended curve.", "HSE06": 0.05, "r²SCAN": 0.04}], "agreement": {"margin": 0.03, "all methods": {"on_each_member's_sign": {"disagree": 0}, "on_each_pair's_order": {"disagree": 0}}, "DD-r²SCAN against HSE06": {"on_each_member's_sign": {"agree": 0, "disagree": 0}, "on_each_pair's_order": {"agree": 0, "disagree": 0}, "mean_difference": -0.025, "mean_absolute_difference_as_percent_of_the_mean_size": 128.6, "mean_absolute_difference_in_changes_between_members_as_percent_of_their_mean_size": 128.6}, "HISS against HSE06": {"on_each_member's_sign": {"agree": 0, "disagree": 0}, "on_each_pair's_order": {"agree": 0, "disagree": 0}, "mean_difference": -0.035, "mean_absolute_difference_as_percent_of_the_mean_size": 100.0, "mean_absolute_difference_in_changes_between_members_as_percent_of_their_mean_size": 100.0}, "r²SCAN against HSE06": {"on_each_member's_sign": {"disagree": 0}, "on_each_pair's_order": {"disagree": 0}, "mean_difference": -0.005, "mean_absolute_difference_as_percent_of_the_mean_size": null, "mean_absolute_difference_in_changes_between_members_as_percent_of_their_mean_size": 20.0}}}]}